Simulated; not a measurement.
{"formula": "Ca3P6O6N8", "space_group": "P-3", "property": "Seebeck coefficient against doping and temperature", "of": {"carriers": "holes"}, "method": {"name": "Boltzmann equation at a constant relaxation time, on r²SCAN's bands with spin–orbit coupling", "program": "The DFT code and BoltzTraP2 26.3.1", "known_error": "In our only tests with gaps over 1 eV in r²SCAN, on three oxides and TiCoSb, whose gaps reach 2.2 eV, it fell short of all 14 measured coefficients, typically by a third."}, "notes": ["BoltzTraP2 interpolated the bands from 50 k-points that symmetry leaves distinct, and misses further points near the edges by about 1 meV.", "Each mass is that of one parabolic band with as many holes and the same conductivity or Seebeck coefficient.", "While one sign of carrier conducts, the coefficient depends on how the relaxation time changes with energy, and not on its length. The second set of values has scattering in proportion to the density of states, which in doped crystals missed measurements by more, nearly always falling short, and sometimes had the wrong sign.", "The highest power factor is sought among the dopings of 10¹⁷ to 10²¹ per cm³ that give the coefficient the carriers' own sign, and leave the Fermi level within 0.5 eV of the gap.", "Doping only moves the Fermi level in the static crystal's bands, which is crude at 10²¹ per cm³. Phonon drag and polarons are left out, and whether the crystal can be so doped or so heated isn't calculated.", "The remaining notes are on the crystal's structure and ground state.", "The gap in r²SCAN is typically 20 to 30% too narrow, by our tests."], "caution": "Some of these results are doubtful; see the notes after them.", "values": {"net_doping_per_cm3": [1e+18, 1e+19, 1e+20, 1e+21], "seebeck_coefficient_microvolt_per_K": {"300 K": [613, 415, 220, 53], "600 K": [679, 481, 283, 95], "900 K": [713, 515, 316, 121]}, "seebeck_coefficient_with_scattering_by_density_of_states_microvolt_per_K": {"300 K": [582, 385, 198, 44], "600 K": [660, 462, 265, 81], "900 K": [695, 496, 299, 103]}, "seebeck_coefficient_by_axis_microvolt_per_K": {"a": {"300 K": [614, 416, 220, 53], "600 K": [679, 481, 283, 95], "900 K": [714, 515, 317, 121]}, "c": {"300 K": [546, 347, 150, 5], "600 K": [605, 407, 208, 29], "900 K": [643, 445, 248, 65]}}, "conductivity_over_relaxation_time_1e18_per_ohm_m_s": {"300 K": [0.018, 0.18, 1.8, 16], "600 K": [0.017, 0.17, 1.6, 15], "900 K": [0.015, 0.15, 1.5, 14]}, "conductivity_over_relaxation_time_by_axis_1e18_per_ohm_m_s": {"a": {"300 K": [0.027, 0.27, 2.6, 23], "600 K": [0.025, 0.25, 2.5, 22], "900 K": [0.023, 0.23, 2.3, 21]}, "c": {"300 K": [0.00059, 0.0058, 0.048, 0.13], "600 K": [0.00031, 0.0031, 0.028, 0.12], "900 K": [0.0002, 0.002, 0.019, 0.1]}}, "fermi_level_below_the_valence_band_top_eV": {"300 K": [-0.12, -0.06, 0.0, 0.14], "600 K": [-0.3, -0.18, -0.05, 0.13], "900 K": [-0.48, -0.3, -0.12, 0.12]}, "conductivity_mass_in_electron_masses": {"300 K": [1.6, 1.6, 1.6, 1.8], "600 K": [1.7, 1.7, 1.7, 1.9], "900 K": [1.8, 1.8, 1.9, 2.0]}, "seebeck_mass_in_electron_masses": {"300 K": [2.5, 2.5, 2.4, 1.8], "600 K": [2.1, 2.1, 2.1, 1.7], "900 K": [1.8, 1.8, 1.8, 1.5]}, "highest_power_factor_over_relaxation_time_1e10_W_per_m_K2_s": {"300 K": 9.3, "600 K": 18, "900 K": 23}, "doping_at_that_power_factor_per_cm3": {"300 K": 2e+20, "600 K": 4e+20, "900 K": 5e+20}, "seebeck_coefficient_at_that_power_factor_microvolt_per_K": {"300 K": 166, "600 K": 170, "900 K": 179}, "gap_of_these_bands_eV": 4.83}, "structure": {"cell": {"a": 7.224, "c": 5.834}, "sites": [["Ca", "1a", 0, 0, 0], ["Ca", "2d", "1/3", "2/3", 0.1184], ["P", "6g", 0.1779, 0.3966, 0.6172], ["O", "6g", 0.0748, 0.3605, 0.8532], ["N", "2d", "1/3", "2/3", 0.5878], ["N", "6g", 0.0334, 0.3338, 0.3896]], "relaxed_in": "r²SCAN", "starting_structure": "a guess, made by putting other elements into another crystal's structure, and relaxing or resizing it with learned potentials"}, "ground_state": {"method": "r²SCAN", "program": "dft", "energy_above_hull_meV_per_atom": 4, "magnetic_order": "none"}, "notes_on_the_results": {"notes": ["The bands have a gap of 4.83 eV, against a gap of 4.83 eV without spin–orbit coupling.", "Within 0.3 eV of their top, the valence bands have maxima at A (one valley). Valleys with a barrier of under 15 meV between them count as one.", "The values without an axis are for grains of all orientations side by side. It can conduct under 5% as well along c as it does at best, so the coefficient there is of little use."]}, "run_times": {"this_property": ["r²SCAN+SOC single point with band energies, 2 runs (23 atoms, 4×4×4 k-mesh): 21 s (bands at 32 k-points) and 29 s (bands at 50 k-points) on 16 vCPUs (AMD EPYC).", "BoltzTraP2, band interpolation and Boltzmann transport (23 atoms, 14 bands, 50 irreducible k-points): 4 s on 4 vCPUs (Intel Xeon).", "BoltzTraP2, band interpolation and search for valleys (23 atoms, 14 bands, 50 irreducible k-points): 2 s on 4 vCPUs (Intel Xeon).", "Together these used 14 vCPU-minutes."]}}